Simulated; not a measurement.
{"formula": "CeSc3S6", "space_group": "P2_1/m", "property": "relaxed structure and formation energy", "method": {"name": "r²SCAN", "program": "dft", "known_error": "On compounds other than oxides and halides in our tests, it missed measured formation enthalpies by 0.06 eV per atom and volumes by 1.6% on average. Its competing phases and elements may have used any of our builds. Put on one zero, their energies agreed within 0.13 meV per atom in nine of ten, but about one magnetic run in fifty ended in another state."}, "notes": ["A learned potential took the relaxation's first steps, and DFT finished it. No distortion of lower symmetry was looked for, except any that an order of spins or orbitals brings, so the crystal may be unstable against one.", "The hull is built from a list of measured and predicted phases of these elements, in the same method. Most of those were relaxed by a learned potential and then loosely by DFT, which in a few left the potential's cell as it was.", "In our tests the cohesive energies of 22 transition metals missed by 0.4 eV per atom on average, and a compound carries its elements' errors in proportion.", "A label such as Sc1 counts that element's sites, in the structure's order.", "The formation energy is relative to fcc Ce, hcp Sc (ferromagnetic in r²SCAN, unlike the real metal; the moments lower that metal by about 40 meV per Sc atom) and orthorhombic S₈.", "Our list of phases has no other structure of this formula, so none was compared.", "r²SCAN leaves the 4f electron of trivalent Ce at the Fermi level, which can make an insulator a metal. A partly filled 4f shell has several states in r²SCAN, and a calculation can end in one that is up to 0.1 eV per atom above the lowest.", "Beside the open 4f shell of trivalent Ce, Eu or Yb, the gap in r²SCAN usually opens at the 4f levels, and was 4 to 8 times too narrow in our tests on five oxides.", "r²SCAN can choose the wrong magnetic order, or give one to a crystal that really has none.", "The moment on Ce is the spin alone, without the orbital moment, which opposes the spin and is usually larger."], "caution": "Some of these results are doubtful; see the notes after them.", "values": {"formation_energy_eV_per_atom": -2.242, "energy_above_hull_meV_per_atom": 22, "cohesive_energy_eV_per_atom": 5.62, "band_gap_eV": 0.1, "gap_is_direct": true, "least_direct_gap_eV": 0.1, "density_g_per_cm3": 3.7, "volume_Å3_per_atom": 20.96, "magnetic_order": "ferromagnetic", "kind_of_order_is_decided_in_this_method": false, "net_moment_μB_per_formula_unit": 1.0, "dimensions_of_bonding": 3, "is_polar": false, "nearest_neighbours_Å": {"Sc–S": 2.51, "Ce–S": 2.87}, "neighbours": {"Ce": "8 S at 2.87 to 2.99 Å", "Sc1 and Sc2": "6 S at 2.51 to 2.66 Å [ScS₆ octahedron, angles 83 to 99°]", "Sc3": "7 S at 2.55 to 2.81 Å", "S1": "2 Sc at 2.77 Å and 3 Ce (2 at 2.87 and 1 at 2.91 Å)", "S2 and S3": "4 Sc at 2.55 to 2.81 Å", "S4": "3 Sc (2 at 2.62 and 1 at 2.73 Å) and 2 Ce at 2.99 Å", "S5": "3 Sc (2 at 2.51 and 1 at 2.62 Å) and 1 Ce at 2.98 Å", "S6": "3 Sc (1 at 2.57 and 2 at 2.64 Å) and 2 Ce at 2.95 Å"}, "shortest_distances_of_other_pairs_Å": {"Ce–Ce": 3.82, "Sc–Sc": 3.82, "Ce–Sc": 3.89}, "lowest_mixture_of_other_formulas": [{"formula": "Sc2S3", "space_group": "Fddd", "share_of_atoms": 0.5, "formation_energy_eV_per_atom": -2.197, "structure_is_from": "the Materials Project"}, {"formula": "CeScS3", "space_group": "Cmcm", "share_of_atoms": 0.5, "formation_energy_eV_per_atom": -2.33, "structure_is_by_analogy": true}], "energy_above_that_mixture_meV_per_atom": 22}, "structure": {"cell": {"a": 10.694, "b": 3.817, "c": 10.891, "beta": 109.42}, "sites": [["Ce", "2e", 0.0535, 0.25, 0.2], ["Sc", "2e", 0.1608, 0.25, 0.5902], ["Sc", "2e", 0.4485, 0.25, 0.3363], ["Sc", "2e", 0.6775, 0.25, 0.9986], ["S", "2e", 0.1261, 0.25, 0.965], ["S", "2e", 0.39, 0.25, 0.5551], ["S", "2e", 0.4766, 0.25, 0.1122], ["S", "2e", 0.7226, 0.25, 0.7664], ["S", "2e", 0.7965, 0.25, 0.2512], ["S", "2e", 0.9189, 0.25, 0.5862]], "relaxed_in": "r²SCAN", "before_relaxation": {"source": "a calculated one from the Alexandria database", "space_group": "P2_1/m", "cell": {"a": 10.678, "b": 3.8, "c": 10.869, "beta": 109.34}, "sites": [["Ce", "2e", 0.0523, 0.25, 0.1994], ["Sc", "2e", 0.1594, 0.25, 0.5888], ["Sc", "2e", 0.4461, 0.25, 0.3367], ["Sc", "2e", 0.6779, 0.25, 0.9983], ["S", "2e", 0.124, 0.25, 0.9651], ["S", "2e", 0.3901, 0.25, 0.556], ["S", "2e", 0.4775, 0.25, 0.1132], ["S", "2e", 0.7266, 0.25, 0.7673], ["S", "2e", 0.7981, 0.25, 0.2495], ["S", "2e", 0.918, 0.25, 0.5879]]}}, "notes_on_the_results": {"notes": ["Through its 8 S, Ce shares faces with 2 Ce and 1 Sc, edges with 2 Ce and 6 Sc, and corners with 6 Sc. Through its 6 S, Sc1 shares edges with 3 Ce and 4 Sc, and corners with 2 Ce and 5 Sc (Sc–S–Sc 117 to 130°). Through its 6 S, Sc2 shares edges with 1 Ce and 6 Sc, and corners with 2 Ce and 4 Sc (Sc–S–Sc 117 to 140°). Through its 7 S, Sc3 shares a face with 1 Ce, edges with 2 Ce and 6 Sc, and corners with 2 Ce and 3 Sc.", "The relaxed crystal is itself among the listed phases, one built by analogy with a form of CeLu₃S₆.", "The magnetic order is undecided, since the lowest states are too close to rank with confidence.", "The band gap is direct, at Γ. Both edges of the gap belong to the majority spin."]}, "run_times": {"relaxation_and_ground_state": ["The learned potential PET-MAD, first guess at the structure, which DFT may not use (20 atoms): 14 s on 4 vCPUs (Intel Xeon).", "r²SCAN single point (20 atoms, 24 k-points, spin-polarised): 94 s on 4 vCPUs (Intel Xeon).", "r²SCAN single point, 12 runs (spin-polarised): from 33 s (20 atoms, 100 k-points, light settings) to 2.8 min (20 atoms, 210 k-points) on 16 vCPUs, summing to 16 min.", "r²SCAN relaxation (20 atoms, 90 k-points, spin-polarised, 7 steps): 5.8 min on 16 vCPUs (Intel Xeon).", "r²SCAN single point, 7 runs: from 10 s (20 atoms, 84 k-points, light settings) to 2.3 min (40 atoms, 48 k-points, spin-polarised, light settings) on 16 vCPUs (Intel Xeon), summing to 10 min.", "r²SCAN relaxation, 3 runs (40 atoms, spin-polarised): from 88 s to 5.0 min (both of those: 48 k-points, 5 steps) on 16 vCPUs, summing to 8.2 min.", "r²SCAN single point with band energies, 2 runs (20 atoms, 224 k-points, spin-polarised): 4.2 min (bands at 286 k-points) and 4.2 min (bands at 22 k-points) on 16 vCPUs (Intel Xeon).", "Together these used 13 vCPU-hours."]}}